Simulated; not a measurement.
{"step": "H2O* + I* → HI* + OH*", "face": "MnP-type RhSi(011)", "about": "Part of a network of reactions for the thermal atomic layer deposition of RhSi on itself. The slab was cut from the crystal at rev-vdW-DF2's lattice (a = 5.570, b = 3.107, c = 6.393 Å), and is 7.0 Å thick, with its lowest 50% of atoms held and Si outermost. In rev-vdW-DF2 it had the lowest surface energy of 38 endings of 9 low-index faces that aren't polar, each in its smallest cell, at chemical potentials midway between those of the film's equilibria with its two neighbouring solids. In rev-vdW-DF2's tests of this slab with Cl, CO and an adatom, a finer k-mesh than the energies' moved an energy of adsorption by up to 0.02 eV (1.2%), and more held layers by 0.05 eV (3.8%), where the percentages are of those energies' mean size. The film is taken to be this form of the crystal, though it may grow in another, or be amorphous.", "method": "Plane-wave PAW DFT in our DFT code. rev-vdW-DF2 made the structures and vibrations, from starts that learned potentials proposed, and r²SCAN+rVV10, optB88-vdW and RPBE are single points on those structures. optB88-vdW is close kin to rev-vdW-DF2, so their agreement shows little, and RPBE has no dispersion, so it binds large fragments too weakly. A star marks what is adsorbed. Each fragment is alone in its cell on a clean face, where a film that grows is crowded and rough. Energies are electronic, with no zero-point energy unless they say so. The slab is Rh48Si48, with its lowest 48 atoms held, in a cell of 1.58 nm² by 25 Å, with a dipole correction. Its k-mesh is 2×2 shifted for structures and 2×2 shifted for energies, which are extrapolated from a Gaussian smearing of 0.2 eV. Each energy had a search for lower electronic states. rev-vdW-DF2's also tested for a magnet, and the other methods have spin only where it found one. Wavenumbers are with the slab held still, so by the reduced mass the stretch of a bond to one of its atoms is too low, by up to about half where that atom is much the lighter. Reactants and products are each at their lowest found, and apart, from runs that aren't among those timed here. Atoms count as bonded within 1.22 times the sum of their covalent radii plus 0.1 Å, and hollows of different stacking aren't told apart.", "search": "The learned potential PET-MAD began 36 scans and 80 guesses with the bonds half made, and refined the lowest, which it also tried at 24 other places. Another learned potential climbed from 32 copies of the lowest tops. DFT tried 3 of the lowest paths, and a lower one may exist. Moves between sites and conformers are taken to be faster than the step. One calculator jumped between all these structures, which is the likely cause of any warning on its trajectory's energy.", "known_errors": ["Against 15 barriers of small molecules on Ru, Rh, Ir and NiAl, derived from measurements (three are those of functionals that match molecular beams, one of them RPBE), the mean absolute error was 0.41 eV (46% of the mean size) in rev-vdW-DF2, 0.50 (55%) in r²SCAN+rVV10, 0.35 (39%) in optB88-vdW and 0.16 (18%) in RPBE. On average rev-vdW-DF2 put the 7 from the gas 0.56 eV (77%) too low, the 5 splittings on the surface 0.29 eV (31%) too low and the 3 recombinations 0.28 eV (22%) too high. In rev-vdW-DF2, 29 differences between them of over 0.2 eV (0.87 on average) were 58% off, and 86% had the right sign. So rev-vdW-DF2 missed our pass mark (0.2 eV and 25%, with differences under 50% off and 85% right in sign). RPBE met it. Trends between faces are barely tested. No measured case had a halogen, a precursor or a large ligand, or was on Mo or a silicide.", "A random 162 steps were searched again on PET-MAD alone, about three times as hard and from another seed. In rev-vdW-DF2 its top was over 0.1 eV lower (about 14% of a typical barrier) in 24, and that much higher in 11. Only 10 of the lower ones were converged saddles that lead to the products, and those were at most 0.5 eV lower.", "As a test of the program alone, VASP made r²SCAN+rVV10 single points on the same structures for 1099 steps of smaller fragments without spin. Its barriers differed from our DFT code's by a mean 0.004 eV (0.6% of their mean size), and by at most 0.03."], "outcome": "The top is a saddle that was converged on DFT's forces, with a negative curvature along its mode. DFT relaxations from its two sides gave the structures before and after it. Those could stop at 0.05 eV/Å, so either may be a shelf and no true minimum. The saddle's mode hardly changes the reacting O–H or H–I distance, so it's mainly another motion, such as a turn, a slide or an approach to the slab.", "top_above_the_reactants_eV": {"rev-vdW-DF2": 0.48, "r²SCAN+rVV10": 0.5, "optB88-vdW": 0.36, "RPBE": 0.28, "range": "0.22 eV, 54% of their mean size (0.14 eV without RPBE)"}, "reaction_energy_eV": {"rev-vdW-DF2": 0.4, "r²SCAN+rVV10": 0.41, "optB88-vdW": 0.3, "RPBE": 0.26, "range": "0.15 eV, 44% of their mean size (0.11 eV without RPBE)", "signs": "agree"}, "rates": {"about": "By transition-state theory, at kT/h over the highest in free energy of the top and the two sides, with no tunnelling, diffusion or count of equivalent paths. Where two fragments meet, a constant is per site, and is to be multiplied by both coverages. The adsorbate's atoms vibrate harmonically on a rigid slab, with imaginary modes and those under 50 cm⁻¹ raised to that, which understates the entropy of what is loosely bound.", "°C": [200, 300, 400], "forward": {"rev-vdW-DF2_zero_point_change_to_the_top_eV": -0.13, "rev-vdW-DF2_prefactor_over_the_top_at_300_°C_per_s": "1.2e+12", "log10_rate_constant_per_s": {"rev-vdW-DF2": [8.2, 8.9, 9.4], "r²SCAN+rVV10": [8.0, 8.7, 9.3], "optB88-vdW": [9.6, 10.0, 10.3], "RPBE": [10.5, 10.7, 11.0], "range": [2.5, 2.0, 1.7], "range_without_RPBE": [1.6, 1.3, 1.0]}}, "backward": {"rev-vdW-DF2_zero_point_change_to_the_top_eV": 0.01, "rev-vdW-DF2_prefactor_over_the_top_at_300_°C_per_s": "8.2e+11", "log10_rate_constant_per_s": {"rev-vdW-DF2": [11.0, 11.1, 11.2], "r²SCAN+rVV10": [10.8, 11.0, 11.1], "optB88-vdW": [11.2, 11.3, 11.4], "RPBE": [11.6, 11.7, 11.7], "range": [0.8, 0.7, 0.6], "range_without_RPBE": [0.4, 0.3, 0.3]}}}, "in_rev-vdW-DF2": {"apart": {"H2O*": "O to 1 Si", "I*": "I to 2 Rh and 1 Si", "HI*": "I to 1 Rh", "OH*": "O to 1 Si"}, "along_the_path": {"before": {"eV_against_the_top_on_the_structures_mesh": -0.65, "parting_O1–H2_Å": 1.01, "forming_H2–I4_Å": 2.44, "bonded": "O to 1 Si; I to 1 Si"}, "top": {"eV_against_the_top_on_the_structures_mesh": 0.0, "parting_O1–H2_Å": 1.94, "forming_H2–I4_Å": 1.66, "bonded": "O to 1 Si"}, "after": {"eV_against_the_top_on_the_structures_mesh": -0.06, "parting_O1–H2_Å": 2.55, "forming_H2–I4_Å": 1.64, "bonded": "O to 1 Si; I to 1 Rh"}}, "at_the_top": {"bonds_to_the_slab_Å": {"O1–Si(s)": [1.69]}, "own_bonds_Å": {"O1–H3": 0.97, "H2–I4": 1.66}, "bader_charge_e": -0.74, "bader_charges_e": {"O1": -1.36, "H2": 0.06, "H3": 0.57, "I4": -0.0}, "work_function_eV": {"clean": 4.84, "with_it": 4.76}, "largest_move_of_a_slab_atom_Å": 0.23, "wavenumbers_cm-1": "17i 26 34 132 155 275 387 495 597 825 1911 3669", "structure_Å": "O1 0.00 0.00 1.91; H2 -1.81 -0.22 2.56; H3 0.56 0.66 2.36; I4 -3.42 -0.57 2.79; Si(s) -0.02 0.10 0.22"}}, "notes_on_the_results": {"doubts": ["The minimum just before the top, with the reactants side by side, lies 0.18 eV below them apart, so the barrier from there is that much higher."]}, "run_times": ["a search for a fragment's poses with the learned potential PET-MAD (99 atoms): 127 s on 16 vCPUs (AMD EPYC).", "a search for a step's saddles with the learned potential PET-MAD (100 atoms): 3,565 s on 16 vCPUs (AMD EPYC).", "rev-vdW-DF2 search for a saddle and its ends in our DFT code, with the learned potential PET-MAD choosing the steps, 2 runs (100 atoms): 457 to 977 s each on 16 vCPUs (AMD EPYC).", "rev-vdW-DF2 relaxation of a slab in our DFT code (96 atoms): 34 s on 16 vCPUs (AMD EPYC).", "rev-vdW-DF2 single point on a slab in our DFT code, with a search for lower electronic states, 3 runs (96 to 100 atoms): 30 to 350 s each on 16 vCPUs (AMD EPYC).", "r²SCAN+rVV10 single point on a slab in our DFT code, with a search for lower electronic states, 2 runs (96 to 100 atoms): 138 to 141 s each on 16 vCPUs (AMD EPYC).", "optB88-vdW single point on a slab in our DFT code, with a search for lower electronic states, 2 runs (96 to 100 atoms): 26 to 54 s each on 16 vCPUs (AMD EPYC, Intel Xeon).", "RPBE single point on a slab in our DFT code, with a search for lower electronic states, 2 runs (96 to 100 atoms): 19 to 42 s each on 16 vCPUs (AMD EPYC).", "searches for saddles and their ends with a learned potential, and not DFT (100 atoms): 31 s on one shared H100.", "rev-vdW-DF2 force constants of an adsorbate by finite differences in our DFT code (100 atoms): 672 s on 16 vCPUs (Intel Xeon)."]}